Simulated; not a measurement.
{"film": "TiSi2", "face": "C54-TiSi₂(131)", "precursor": "Ti(CH3CH(CH3)O)4", "co_reactants": ["SiH4", "H2"], "about": "A calculated cycle of thermal atomic layer deposition (ALD), in growth on one face of the film itself, so it says nothing of nucleation on another material. Its values are calculated, and use a measurement only where they say so. The precursor and the process may never have been tried, and volatility wasn't calculated. * marks an adsorbed species, (g) a gas and (s) a solid. Formulas show which atoms are joined, and no multiple bonds.", "caveat": "In rev-vdW-DF2's tests of this slab with Cl, CO and an adatom, a finer k-mesh than the energies' moved an energy of adsorption by up to 0.01 eV (0.8%), a wider cell (where the site was the same) by 0.008 eV (0.5%), and more held layers by 0.01 eV (0.7%), where the percentages are of those energies' mean size. By rev-vdW-DF2's static energies this ending would take up more Si even at the film's Si-poor limit, so a lone fragment here binds to a face that would probably be partly covered. The film is taken to be this form of the crystal, though it may grow in another, or be amorphous.", "series": ["Thermal ALD on C54-TiSi₂(131) with SiH4 and then H2, in which the metal's precursor changes", "Thermal ALD on C54-TiSi₂(131) from Ti(CH3CH(CH3)O)4, in which the co-reactant changes", "Thermal ALD from Ti(CH3CH(CH3)O)4 and SiH4 and then H2, in which the film or its face changes"], "conditions": "Ti(CH3CH(CH3)O)4 at 10 Pa for 2 s, then SiH4 at 100 Pa for 10 s, then H2 at 100 Pa for 10 s, each followed by 5 s in vacuum.", "method": {"slab": "The slab was cut from the crystal at rev-vdW-DF2's lattice (a = 4.805, b = 8.267, c = 8.541 Å), and is 7.5 Å thick, with its lowest 50% of atoms held and Si and Ti outermost. In rev-vdW-DF2 its surface energy is 10% above that of the lowest face that was tried, (111), at chemical potentials midway between those of the film's equilibria with its two neighbouring solids.", "dft": "Plane-wave PAW DFT in our DFT code. Each adsorbed fragment and each step was calculated alone on a slab about 11 to 14 Å wide. Learned potentials proposed poses and paths, and rev-vdW-DF2 gave the structures and the adsorbates' harmonic vibrations. r²SCAN+rVV10, optB88-vdW and RPBE are single points on those. optB88-vdW is close kin to rev-vdW-DF2, so their agreement shows little. RPBE has no dispersion, and can leave a molecule unbound on those structures, which acts as a false barrier to its landing, so its kinetics means little for bulky precursors.", "network": "The steps were listed by rule: the loss of each ligand, the scissions of small fragments, chosen transfers of H and of ligands, and the ways to volatile products. A step outside that list may be faster. A metal complex or silane that any of our cycles doses is taken only in the pose in which it lands, even where a step makes it on the face. Some have a form that is lower by 0.2 to about 2 eV, so such a step can be far too slow. A larger ligand breaks down only by the one or two routes that a rough search with the learned potential PET-MAD found easiest, and takes H in one order. That choice matters: for one Ru precursor, adding other cycles' carbon fragments cut the growth 7 to 600 times, and the precursor's own deposition thousands of times.", "rates": "Harmonic transition-state theory, on the adsorbates' own modes less a saddle's lowest, with those under 50 cm⁻¹ raised to that, and ideal gases with their full entropy. There's no tunnelling, and equivalent paths count once. Diffusion and a molecule's landing in its adsorbed state are assumed to have no barrier. An atom joins or leaves a solid, with no barrier, as a bare adatom. On a flat face a lone one usually lies well above the solid, so the last ligand may leave more easily at a real step or island. A metal atom can also do so with one of the face's O, as at a kink, and in a further run with one halogen. Either can give etching, which may or may not be real. Where DFT's layers of a compound film's own elements, or of Al or Zn, gather into islands, atoms also pass straight between those and the solids, which can speed etching as well as growth, though a step's values are a lone adatom's. Other atoms first have to leave theirs.", "simulation": "Our own mean-field rate equations, with 15 sites a nm² and nothing fitted to measurements, ran from the clean face for up to 100 cycles. Residues can go on building up for thousands, so even a growth that isn't marked as still changing may later fall, or stop. By-products never return, one with a metal, Si or B but no C or H leaves no faster than its vapour pressure in that functional allows (where it isn't also a reactant, and the calculated solids and 100 Pa of O2 can make it up; RPBE's is often many powers of ten above the others', and can give false etching), and the face keeps its structure. In a cycle, residues stay on top and block the face, and a solid that their chemical potentials favour is only noted. The precursor was also run by itself, on the steps that all its cycles on this face share, and once more with its metal's carbides, nitrides, oxides and phosphides free to grow and one atomic layer of the film within reach. Any carbon of its own can also become graphite, with no barrier, in a third such run, and in no other. In those three its own O, and its N except on a nitride, are crowded as its other fragments are. No other solid has a surface of its own, so the model can miss the growth of an oxide that ends a real window. The cycles ended sooner only where they repeated exactly, or were very slow to integrate. Any others are marked as still changing if their deposit varied by over 5% plus 0.005 atoms a nm² in the last 30, unless they swing. A swing's mean can depend on the time steps. The metal and each calculated compound of the film's two elements can grow, with no barrier to nucleation or to mixing, though a bare metal atom reaches a compound only through its pure solid, and one atomic layer of the earlier film can react in each cycle, or in the whole of a reactant's run by itself. Many windows rest on that depth. Si or B that nothing takes up stays adsorbed, so its dose limits itself by assumption. Bare foreign adatoms that are under 1e-20 a site name no solid, unless the face also holds islands of them, or bare carbon chains.", "crowding": "A fragment's binding weakens as in DFT's layers of it, or of one with the same two or more atoms other than H, and steeply beyond the densest, which a small cell can make too sharp for a large ligand. Any other, and NH3, is raised by the layer's spreading pressure times its van der Waals footprint, and if it's volatile by at most its binding. Any attraction in DFT's layers is left out, unless single atoms gather into islands. A gas with a calculated vapour pressure counts as volatile above 1e-4 Pa, a sharp switch that can itself start or stop the growth. Only this cycle's own layers lend their curves, so another cycle on this face may crowd the same fragment differently. A molecule that may lie on top of the layer takes almost no room, so one that evaporates slowly can pile up past a layer. A metal complex's saddle is raised as its reactants are, and any other by the mean of its two sides. There are no hydrogen bonds between unlike species, so NH3 and H2O are hindered too much. In 5678 of our rev-vdW-DF2 calculations of a fragment or a saddle in a layer of another, made after this rule was chosen, the mean rise was 0.52 eV, and 0.80 eV by this rule, whose mean error was 0.50 eV (77% of the rises' mean size). 40% of those layers were of O, CO, Cl or F, and 75% on pure metals. A full layer can jam, since a step's products need their whole size in it, which can give a false lack of growth. Growth can be very sensitive to those sizes: making one residue 7% smaller cut one cycle's a hundredfold, and giving fragments that differ only in H their own sizes, in place of one, moved some onsets by over 200 K, in several functionals alike. The model also assumes that H crowds only H, that bare metal atoms crowd only each other, that a co-reactant's own O, N, halogen, Si, B, Al or Zn species crowd only each other (but for O beside a halide or oxide precursor), and that all the rest crowd each other. In DFT's layers those groups do crowd each other. The assumption stands in for a real layer's defects and for reactions on top of it, so the groups' amounts can add up to more than a real face holds. One further run has a single group. Where a layer was calculated in two cells, and its lone fragment binds more strongly in the wider one than in the narrower, that gain is left out, as is any smaller repulsion."}, "checks_against_measurements": ["This model missed our pass mark against published processes (70% of each outcome right, and temperatures within 50 K, better than guessing their median and 75% in order). So did an earlier version, whose cases guided its changes. It ran at its own doses, on flat faces, and is fitted to no case, but wasn't built blind to any. Growth counted, self-limited or not, at any temperature that the paper tried, unless one foreign solid stayed favoured. The figures are rev-vdW-DF2's. Its new cases are too few for a pass. Of 6 processes that grew the metal, it grew it in 3, but all of those are just old cases with one more dose. In 6 that grew an oxide or a nitride, it grew no metal, but nothing else either. For 7 precursors, its temperatures of decomposition were a mean 219 K from the published ones (42% of the absolute temperature; +162 K with its sign), or 120 K (23%; +40 K) if their carbon can become graphite, against 85 K for guessing their median. Many of the published ones are only upper bounds, and one is disputed. On the old cases, which are no test of the changes, it grew the metal in 19 of the 24 that did (RPBE in 4, and rev-vdW-DF2 in 2 if every adsorbate crowds every other), and wrongly in 3 of the 11 that didn't. It was off by 78 K (16%; +58 K) in 18 lowest reported temperatures of growth, against 47 K for guessing, and by 267 K (50%; +255 K) in 8 of decomposition, or 126 K (24%; +37 K) with graphite, against 86 K. Temperatures outside 50 to 650 °C count as those ends, and without graphite 9 of the 15 precursors didn't decompose below 650 °C. Most of the processes that grew the metal burn the ligands of Ru, Rh or Ir, and none confirms the model's growth from a chloride, or of a silicide or an aluminide.", "The model also missed our pass mark on published processes for Co, Cu, Ni, Pt, W and four nitrides, with no silicide or aluminide among them. They were listed beforehand, but the model was then changed after runs on closely related cycles, and a few weren't calculated. In rev-vdW-DF2 it grew the metal in 13 of 15 that did (7 if every adsorbate crowds every other, and 4 in RPBE), though two of those were only a Cu precursor's own decomposition. The count stayed at 13 until more of nitrogen's steps were added, which made it 14, but that came after these results had been seen, so the gain is no test. It grew the metal in just 2 of 12 more that had been set aside as poorer tests. It grew a conducting nitride in 2 of 10 that did, and only from 450 °C. Of 28 that gave an oxide, another nitride or nothing, it wrongly grew the conductor in 11 (4 with that crowding), and nothing in 14. With O₂ or O₃ as the only co-reactant, all 12 processes of Co, Cu, Ni and W really gave oxides, but it gave the metal in 7. It was off by a mean 122 K (23% of the absolute temperature; +89 K with its sign) in 11 lowest reported temperatures of growth, most of all on the nitrides, against 79 K for guessing their median. In 11 temperatures of decomposition, many only bounds and none on Cu or Ni, it was off by 264 K (51%; +264 K), or 135 K (26%; +84 K) with graphite, against 66 K. Those figures count as 650 °C the 2 that didn't grow below that, and the 7 that didn't decompose (1 with graphite).", "Against the tabulated enthalpies of 26 whole reactions of 12 precursors (halides, carbonyls and RuO₄), for each molecule of precursor, the mean absolute error was 1.57 eV (47% of the mean size) in rev-vdW-DF2, 1.59 (47%) in r²SCAN+rVV10, 1.94 (57%) in optB88-vdW and 1.76 (52%) in RPBE. Every one was too far uphill in every method, so the methods' spread doesn't show this error. VASP repeated three of them in all but RPBE, and was a further 0.05 to 0.36 eV uphill (2% to 13% of the error). In rev-vdW-DF2, 93 differences between them of over 0.3 eV (5.1 on average) were 15% off, and 95% had the right sign. So rev-vdW-DF2 missed our pass mark (0.5 eV and 15%). For 3 that burn two precursors' ligands, the mean absolute error was 5.53 eV (8.9% of the mean size) in rev-vdW-DF2, 4.46 (7.1%) in r²SCAN+rVV10, 5.67 (9.1%) in optB88-vdW and 4.88 (7.8%) in RPBE. So rev-vdW-DF2 missed our pass mark (the same).", "Against 15 barriers of small molecules on Ru, Rh, Ir and NiAl, derived from measurements (three are those of functionals that match molecular beams, one of them RPBE), the mean absolute error was 0.41 eV (46% of the mean size) in rev-vdW-DF2, 0.50 (55%) in r²SCAN+rVV10, 0.35 (39%) in optB88-vdW and 0.16 (18%) in RPBE. On average rev-vdW-DF2 put the 7 from the gas 0.56 eV (77%) too low, the 5 splittings on the surface 0.29 eV (31%) too low and the 3 recombinations 0.28 eV (22%) too high. In rev-vdW-DF2, 29 differences between them of over 0.2 eV (0.87 on average) were 58% off, and 86% had the right sign. So rev-vdW-DF2 missed our pass mark (0.2 eV and 25%, with differences under 50% off and 85% right in sign). RPBE met it. Trends between faces are barely tested. No measured case had a halogen, a precursor or a large ligand, or was on Mo or a silicide.", "Against 9 binding energies of H, O and small molecules on Ru, Rh and Ir, derived from measurements, the mean absolute error was 0.33 eV (29% of the mean size) in rev-vdW-DF2, 0.49 (43%) in r²SCAN+rVV10, 0.33 (29%) in optB88-vdW and 0.29 (25%) in RPBE. In rev-vdW-DF2, all of them were too strong. RPBE's error is mostly that of NH₃ and two alkanes, which it binds too weakly or not at all. In rev-vdW-DF2, 7 differences between them of over 0.2 eV (0.61 on average) were 25% off, and 100% had the right sign. So rev-vdW-DF2 missed our pass mark (0.2 eV and 25%, with differences under 50% off and 85% right in sign). Trends between faces are barely tested. No measured case had a halogen, a precursor or a large ligand, or was on Mo or a compound."], "this_network": {"fragments": 67, "steps": {"with a saddle": 98, "with no saddle on their lowest proposed path": 3}, "layers": 15}, "how_steps_are_given": "Each functional's list is the reaction energy and the barrier (electronic, in eV), and log10 of the rate constant per second at 200, 300 and 400 °C. All are for the bare face, and count from reactants that lie apart, so crowding changes them. A rate is the constant times each reactant's coverage, and a landing's is for one site at its dose's pressure. The bonds and the prefactor are rev-vdW-DF2's, and the prefactor goes with the electronic barrier at 300 °C. The lists of fastest steps rank only scissions, chosen transfers and desorption, and not additions or most other reverse steps, which may be faster.", "cycle": {"simulation": "rev-vdW-DF2's at 500 °C", "outcome": "self-limited growth, with solid SiO2 favoured", "its last cycle's balance for each Ti atom, to two figures, without traces but with side reactions, which an endless supply of gas can make huge": "Ti(CH3CH(CH3)O)4(g) + 2 SiH4(g) → TiSi2(s) + 2.3 CH3C(CH3)O(g) + 1.4 C2H2(g) + 1.5 CO(g) + 7.9 H2(g) + 0.67 CH4(g) + 0.26 H2O(g)", "route": "One closed route along that cycle's net flows, for one unit of TiSi2. Others run beside it, so its net reaction needn't be the balance. On balance this route takes up no H2.", "net": {"reaction": "Ti(CH3CH(CH3)O)4(g) + 2 SiH4(g) → TiSi2(s) + 3 CH3C(CH3)O(g) + C2H2(g) + CO(g) + 8 H2(g)", "electronic energy, and free energy at 200, 300 and 400 °C with each gas at 1 bar, in eV": {"rev-vdW-DF2": [9.54, 1.65, 0.28, -1.1], "r²SCAN+rVV10": [10.56, 2.67, 1.31, -0.07], "optB88-vdW": [10.0, 2.12, 0.75, -0.63], "RPBE": [8.47, 0.58, -0.79, -2.17]}, "agreement": "The functionals disagree on the sign at 300 °C, where they differ by up to 2.10 eV, or 268% of its mean size.", "by_other_methods": {"about": "Enthalpy at 298 K, partly from measurement. The gases and the solid's free atoms are in each method, in Gaussians, with rev-vdW-DF2's vibrations. The atoms condense by their elements' measured enthalpies of sublimation (CRC Handbook, 2000), and a compound forms from its elements in rev-vdW-DF2. It has no spin–orbit coupling, whose lowering of a heavy atom would put deposition further downhill. No rate or simulation uses it. Against the tabulated enthalpies of 12 reductions of gaseous halides and oxides by H₂, the mean absolute error was 0.46 eV (20% of the mean size) in ωB97M-V, 0.55 (23%) in ωB97M(2) and 0.35 (15%) in CCSD(T). So ωB97M-V missed our pass mark (0.5 eV and 15%). On the 26 reactions by which the slabs' methods were checked, the mean absolute error was 0.72 eV (21% of the mean size) in ωB97M-V, 0.85 (25%) in ωB97M(2) and 0.32 (9.4%) in CCSD(T). On the 3 that burn ligands, the mean absolute error was 1.68 eV (2.7% of the mean size) in ωB97M-V, 1.68 (2.7%) in ωB97M(2) and 0.32 (2.1%) in CCSD(T) (on the 1 that gave a value). No scored case had Rh or Ir.", "enthalpy_at_25_°C_eV": {"ωB97M-V": 7.7, "ωB97M(2)": 7.99}}}, "doses": [{"dose": "Ti(CH3CH(CH3)O)4", "sum": "Ti(CH3CH(CH3)O)4(g) + 2 Si* → TiSi2(s) + 3 CH3C(CH3)O(g) + CO(g) + 5 H2(g) + C2*", "steps": [{"step": "Ti(CH3CH(CH3)O)4(g) → Ti(CH3CH(CH3)O)4*", "rev-vdW-DF2": [-3.74, 0.0, 3.7, 3.6, 3.6], "r²SCAN+rVV10": [-4.0, 0.0, 3.7, 3.6, 3.6], "optB88-vdW": [-4.01, 0.0, 3.7, 3.6, 3.6], "RPBE": [-1.05, 0.0, 3.7, 3.6, 2.7]}, {"step": "Ti(CH3CH(CH3)O)4* → Ti(CH3CH(CH3)O)3* + CH3CH(CH3)O*", "rev-vdW-DF2": [-1.42, 0.15, 11.1, 11.4, 11.6], "r²SCAN+rVV10": [-1.41, 0.21, 10.5, 10.9, 11.2], "optB88-vdW": [-1.36, 0.17, 11.0, 11.3, 11.5], "RPBE": [-1.82, 0.02, 12.5, 12.5, 12.6], "bonds_at_the_saddle": "Ti–O 2.78 Å", "log10_prefactor": 12.8}, {"step": "Ti(CH3CH(CH3)O)3* → Ti(CH3CH(CH3)O)2* + CH3CH(CH3)O*", "rev-vdW-DF2": [0.25, 1.35, -1.8, 0.7, 2.5], "r²SCAN+rVV10": [0.28, 1.45, -2.8, -0.1, 1.8], "optB88-vdW": [0.28, 1.35, -1.8, 0.7, 2.5], "RPBE": [0.24, 1.44, -2.7, -0.1, 1.8], "bonds_at_the_saddle": "Ti–O 2.70 Å", "log10_prefactor": 12.6}, {"step": "Ti(CH3CH(CH3)O)2* → Ti(CH3CH(CH3)O)(CH3C(CH3)O)* + H*", "rev-vdW-DF2": [0.41, 0.91, 4.2, 5.6, 6.6], "r²SCAN+rVV10": [0.45, 0.96, 3.7, 5.2, 6.3], "optB88-vdW": [0.43, 0.99, 3.4, 4.9, 6.0], "RPBE": [0.55, 1.11, 2.1, 3.9, 5.2], "bonds_at_the_saddle": "C–H 1.65 Å", "log10_prefactor": 13.6}, {"step": "Ti(CH3CH(CH3)O)(CH3C(CH3)O)* → Ti(CH3CH(CH3)O)* + CH3C(CH3)O*", "rev-vdW-DF2": [1.02, 1.92, -6.4, -2.8, -0.3], "r²SCAN+rVV10": [1.15, 2.02, -7.6, -3.8, -1.1], "optB88-vdW": [1.05, 1.87, -5.9, -2.4, 0.0], "RPBE": [1.08, 1.78, -5.0, -1.6, 0.7], "bonds_at_the_saddle": "Ti–O 3.25 Å", "log10_prefactor": 14.0}, {"step": "Ti(CH3CH(CH3)O)* → Ti(CH3CH(CH2)O)* + H*", "rev-vdW-DF2": [0.36, 0.6, 7.5, 8.4, 9.0], "r²SCAN+rVV10": [0.29, 0.62, 7.3, 8.2, 8.9], "optB88-vdW": [0.35, 0.64, 7.1, 8.0, 8.7], "RPBE": [0.39, 0.68, 6.6, 7.6, 8.3], "bonds_at_the_saddle": "C–H 1.49 Å", "log10_prefactor": 13.6}, {"step": "Ti(CH3CH(CH2)O)* → Ti* + CH3CH(CH2)O*", "rev-vdW-DF2": [0.4, 0.87, 2.7, 4.3, 5.5], "r²SCAN+rVV10": [0.52, 1.06, 0.7, 2.7, 4.1], "optB88-vdW": [0.49, 0.89, 2.5, 4.2, 5.4], "RPBE": [0.67, 0.99, 1.5, 3.3, 4.6], "bonds_at_the_saddle": "Ti–O 3.06 Å", "log10_prefactor": 12.0}, {"step": "CH3CH(CH2)O* → CH3CH(CH)O* + H*", "rev-vdW-DF2": [0.4, 0.92, 4.6, 6.1, 7.1], "r²SCAN+rVV10": [0.45, 0.99, 3.8, 5.4, 6.6], "optB88-vdW": [0.4, 0.96, 4.2, 5.7, 6.8], "RPBE": [0.51, 1.04, 3.3, 5.0, 6.2], "bonds_at_the_saddle": "C–H 1.76 Å", "log10_prefactor": 14.1}, {"step": "CH3CH(CH3)O* → CH3C(CH3)O* + H*", "times": "2", "rev-vdW-DF2": [0.44, 1.1, 2.9, 4.7, 5.9], "r²SCAN+rVV10": [0.49, 1.12, 2.7, 4.5, 5.8], "optB88-vdW": [0.48, 1.14, 2.5, 4.3, 5.6], "RPBE": [0.81, 1.25, 1.3, 3.4, 4.8], "bonds_at_the_saddle": "C–H 1.90 Å", "log10_prefactor": 14.3}, {"step": "CH3CH(CH)O* → CH3CHCH* + O*", "rev-vdW-DF2": [-1.42, 0.68, 6.3, 7.6, 8.4], "r²SCAN+rVV10": [-1.52, 0.78, 5.2, 6.6, 7.7], "optB88-vdW": [-1.42, 0.64, 6.8, 7.9, 8.8], "RPBE": [-1.13, 0.69, 6.2, 7.4, 8.3], "bonds_at_the_saddle": "C–O 2.07 Å", "log10_prefactor": 13.5}, {"step": "CH3C(CH3)O* → CH3C(CH3)O(g)", "times": "3", "rev-vdW-DF2": [2.02, 2.02, -2.3, 1.3, 3.8], "r²SCAN+rVV10": [2.11, 2.11, -3.2, 0.6, 3.2], "optB88-vdW": [2.1, 2.1, -3.1, 0.6, 3.2], "RPBE": [0.98, 0.98, 8.8, 10.5, 11.6], "log10_prefactor": 19.1}, {"step": "CH3CHCH* → CH2CHCH* + H*", "rev-vdW-DF2": [0.1, 0.32, 10.4, 10.9, 11.2], "r²SCAN+rVV10": [0.14, 0.33, 10.3, 10.8, 11.1], "optB88-vdW": [0.08, 0.34, 10.2, 10.7, 11.0], "RPBE": [0.13, 0.37, 10.0, 10.5, 10.9], "bonds_at_the_saddle": "C–H 1.67 Å", "log10_prefactor": 13.7}, {"step": "CH2CHCH* → CHCHCH* + H*", "rev-vdW-DF2": [0.11, 0.68, 6.5, 7.5, 8.3], "r²SCAN+rVV10": [0.13, 0.68, 6.4, 7.5, 8.2], "optB88-vdW": [0.14, 0.75, 5.7, 6.9, 7.7], "RPBE": [0.28, 0.84, 4.7, 6.1, 7.0], "bonds_at_the_saddle": "C–H 1.44 Å", "log10_prefactor": 13.5}, {"step": "CHCHCH* → C2H2* + CH*", "rev-vdW-DF2": [0.02, 1.26, 0.6, 2.9, 4.5], "r²SCAN+rVV10": [-0.16, 1.32, 0.0, 2.3, 4.0], "optB88-vdW": [-0.07, 1.28, 0.5, 2.7, 4.3], "RPBE": [-0.02, 1.25, 0.8, 3.0, 4.5], "bonds_at_the_saddle": "C–C 1.92 Å", "log10_prefactor": 13.9}, {"step": "C2H2* → CHC* + H*", "rev-vdW-DF2": [0.58, 1.34, 1.3, 3.4, 5.0], "r²SCAN+rVV10": [0.66, 1.48, -0.3, 2.1, 3.9], "optB88-vdW": [0.64, 1.41, 0.5, 2.8, 4.5], "RPBE": [0.77, 1.52, -0.7, 1.8, 3.6], "bonds_at_the_saddle": "C–H 1.78 Å", "log10_prefactor": 15.2}, {"step": "CHC* → C2* + H*", "rev-vdW-DF2": [0.15, 0.93, 4.2, 5.8, 6.9], "r²SCAN+rVV10": [0.16, 0.99, 3.6, 5.3, 6.5], "optB88-vdW": [0.17, 0.98, 3.7, 5.3, 6.5], "RPBE": [0.21, 1.0, 3.5, 5.2, 6.4], "bonds_at_the_saddle": "C–H 1.62 Å", "log10_prefactor": 14.0}, {"step": "CH* → C* + H*", "rev-vdW-DF2": [0.74, 1.53, -1.9, 0.7, 2.6], "r²SCAN+rVV10": [0.84, 1.72, -4.0, -1.0, 1.1], "optB88-vdW": [0.7, 1.61, -2.8, 0.0, 2.0], "RPBE": [0.85, 1.56, -2.3, 0.4, 2.3], "bonds_at_the_saddle": "C–H 1.71 Å", "log10_prefactor": 14.2}, {"step": "C* + O* → CO*", "rev-vdW-DF2": [1.03, 2.01, -8.2, -4.5, -1.9], "r²SCAN+rVV10": [1.25, 2.32, -11.5, -7.2, -4.2], "optB88-vdW": [1.2, 2.08, -9.0, -5.1, -2.4], "RPBE": [0.83, 1.96, -7.7, -4.1, -1.5], "bonds_at_the_saddle": "C–O 1.93 Å", "log10_prefactor": 13.2}, {"step": "CO* → CO(g)", "rev-vdW-DF2": [1.86, 1.86, -2.7, 0.7, 3.0], "r²SCAN+rVV10": [1.93, 1.93, -3.4, 0.0, 2.5], "optB88-vdW": [1.81, 1.81, -2.1, 1.1, 3.4], "RPBE": [1.23, 1.23, 4.0, 6.2, 7.7], "log10_prefactor": 17.0}, {"step": "2 H* → H2*", "times": "5", "rev-vdW-DF2": [0.09, 0.53, 7.7, 8.7, 9.4], "r²SCAN+rVV10": [0.08, 0.51, 8.0, 8.9, 9.5], "optB88-vdW": [0.07, 0.58, 7.2, 8.2, 9.0], "RPBE": [0.02, 0.5, 8.0, 8.9, 9.6], "bonds_at_the_saddle": "H–H 1.12 Å", "log10_prefactor": 13.3}, {"step": "H2* → H2(g)", "times": "5", "rev-vdW-DF2": [0.39, 0.39, 10.4, 10.9, 11.3], "r²SCAN+rVV10": [0.43, 0.43, 9.9, 10.5, 11.0], "optB88-vdW": [0.38, 0.38, 10.4, 11.0, 11.3], "RPBE": [0.17, 0.17, 12.7, 12.8, 12.9], "log10_prefactor": 14.3}, {"step": "Ti* → Ti(s)", "reaction_energy_eV": {"rev-vdW-DF2": -0.28, "r²SCAN+rVV10": -0.21, "optB88-vdW": -0.27, "RPBE": -0.27}}, {"step": "1/2 Ti(s) + Si* → 1/2 TiSi2(s)", "times": "2", "reaction_energy_eV": {"rev-vdW-DF2": -0.21, "r²SCAN+rVV10": -0.22, "optB88-vdW": -0.13, "RPBE": -0.18}}]}, {"dose": "SiH4", "sum": "2 SiH4(g) → 4 H2(g) + 2 Si*", "steps": [{"step": "SiH4(g) → SiH4*", "times": "2", "rev-vdW-DF2": [-1.11, 0.0, 5.2, 5.1, 5.1], "r²SCAN+rVV10": [-1.18, 0.0, 5.2, 5.1, 5.1], "optB88-vdW": [-1.02, 0.0, 5.2, 5.1, 5.1], "RPBE": [-0.44, 0.0, 5.2, 5.1, 5.1]}, {"step": "SiH4* → SiH3* + H*", "times": "2", "rev-vdW-DF2": [-0.57, 0.07, 12.8, 12.9, 13.0], "r²SCAN+rVV10": [-0.65, 0.09, 12.7, 12.8, 12.9], "optB88-vdW": [-0.52, 0.09, 12.6, 12.7, 12.8], "RPBE": [-0.57, 0.06, 12.9, 13.0, 13.0], "bonds_at_the_saddle": "Si–H 2.00 Å", "log10_prefactor": 13.5}, {"step": "SiH3* → SiH2* + H*", "times": "2", "rev-vdW-DF2": [-0.07, 0.37, 9.9, 10.6, 11.0], "r²SCAN+rVV10": [-0.07, 0.4, 9.7, 10.3, 10.8], "optB88-vdW": [-0.06, 0.36, 10.0, 10.7, 11.1], "RPBE": [-0.03, 0.41, 9.5, 10.2, 10.7], "bonds_at_the_saddle": "Si–H 2.75 Å", "log10_prefactor": 13.8}, {"step": "SiH2* → SiH* + H*", "times": "2", "rev-vdW-DF2": [0.02, 0.31, 10.5, 11.0, 11.4], "r²SCAN+rVV10": [0.13, 0.35, 10.1, 10.7, 11.1], "optB88-vdW": [0.03, 0.34, 10.2, 10.7, 11.2], "RPBE": [0.09, 0.32, 10.4, 10.9, 11.3], "bonds_at_the_saddle": "Si–H 2.15 Å", "log10_prefactor": 13.7}, {"step": "SiH* → Si* + H*", "times": "2", "rev-vdW-DF2": [-0.06, 0.19, 11.5, 11.9, 12.1], "r²SCAN+rVV10": [-0.04, 0.22, 11.2, 11.6, 11.8], "optB88-vdW": [-0.04, 0.22, 11.2, 11.6, 11.8], "RPBE": [-0.04, 0.19, 11.6, 11.9, 12.1], "bonds_at_the_saddle": "Si–H 1.98 Å", "log10_prefactor": 13.5}, {"step": "2 H* → H2*", "times": "4", "values": "as above"}, {"step": "H2* → H2(g)", "times": "4", "values": "as above"}]}, {"dose": "H2", "sum": "H2(g) + C2* → C2H2(g)", "steps": [{"step": "H2(g) → H2*", "rev-vdW-DF2": [-0.39, 0.0, 5.8, 5.7, 5.7], "r²SCAN+rVV10": [-0.43, 0.0, 5.8, 5.7, 5.7], "optB88-vdW": [-0.38, 0.0, 5.8, 5.7, 5.7], "RPBE": [-0.17, 0.0, 5.8, 5.7, 5.7]}, {"step": "H2* → 2 H*", "rev-vdW-DF2": [-0.09, 0.43, 8.0, 8.7, 9.1], "r²SCAN+rVV10": [-0.08, 0.42, 8.2, 8.8, 9.2], "optB88-vdW": [-0.07, 0.51, 7.2, 8.0, 8.5], "RPBE": [-0.02, 0.48, 7.6, 8.3, 8.8], "bonds_at_the_saddle": "H–H 1.12 Å", "log10_prefactor": 12.5}, {"step": "C2* + H* → CHC*", "rev-vdW-DF2": [-0.15, 0.78, 5.1, 6.6, 7.6], "r²SCAN+rVV10": [-0.16, 0.83, 4.6, 6.1, 7.2], "optB88-vdW": [-0.17, 0.81, 4.7, 6.2, 7.3], "RPBE": [-0.21, 0.79, 5.0, 6.5, 7.5], "bonds_at_the_saddle": "C–H 1.62 Å", "log10_prefactor": 13.4}, {"step": "CHC* + H* → C2H2*", "rev-vdW-DF2": [-0.58, 0.75, 5.3, 6.7, 7.7], "r²SCAN+rVV10": [-0.66, 0.82, 4.6, 6.1, 7.2], "optB88-vdW": [-0.64, 0.77, 5.2, 6.6, 7.6], "RPBE": [-0.77, 0.75, 5.4, 6.8, 7.7], "bonds_at_the_saddle": "C–H 1.78 Å", "log10_prefactor": 13.3}, {"step": "C2H2* → C2H2(g)", "rev-vdW-DF2": [2.89, 2.89, -12.8, -7.6, -3.9], "r²SCAN+rVV10": [3.11, 3.11, -15.1, -9.5, -5.5], "optB88-vdW": [2.84, 2.84, -12.3, -7.2, -3.6], "RPBE": [2.25, 2.25, -6.0, -1.9, 0.9], "log10_prefactor": 17.8}]}]}, "competing_reactions": {"fastest_steps_of_each_reactant_and_ligand": {"Ti(CH3CH(CH3)O)4*": [{"step": "Ti(CH3CH(CH3)O)4* → Ti(CH3CH(CH3)O)3* + CH3CH(CH3)O*", "values": "as above"}, {"step": "Ti(CH3CH(CH3)O)4* → Ti(CH3CH(CH3)O)3(CH3C(CH3)O)* + H*", "rev-vdW-DF2": [0.19, 1.24, 1.1, 3.1, 4.6], "r²SCAN+rVV10": [0.24, 1.29, 0.6, 2.8, 4.2], "optB88-vdW": [0.26, 1.32, 0.3, 2.5, 4.0], "RPBE": [0.86, 1.54, -2.1, 0.5, 2.3], "bonds_at_the_saddle": "C–H 1.80 Å", "log10_prefactor": 14.1}, {"step": "Ti(CH3CH(CH3)O)4* → Ti(CH3CH(CH2)O)(CH3CH(CH3)O)3* + H*", "rev-vdW-DF2": [0.16, 1.36, -0.8, 1.5, 3.1], "r²SCAN+rVV10": [0.14, 1.42, -1.4, 1.0, 2.6], "optB88-vdW": [0.27, 1.48, -2.0, 0.4, 2.2], "RPBE": [0.59, 1.8, -5.5, -2.4, -0.2], "bonds_at_the_saddle": "C–H 1.66 Å", "log10_prefactor": 13.4}, {"step": "Ti(CH3CH(CH3)O)4* → Ti(CH3CH(CH3)O)4(g)", "rev-vdW-DF2": [3.74, 3.74, -17.5, -10.8, -6.0], "r²SCAN+rVV10": [4.0, 4.0, -20.4, -13.1, -8.0], "optB88-vdW": [4.01, 4.01, -20.4, -13.1, -8.0], "RPBE": [1.05, 1.05, 11.0, 12.8, 13.1], "log10_prefactor": 22.1}], "SiH4*": [{"step": "SiH4* → SiH3* + H*", "values": "as above"}, {"step": "SiH4* → SiH4(g)", "rev-vdW-DF2": [1.11, 1.11, 4.5, 6.4, 7.8], "r²SCAN+rVV10": [1.18, 1.18, 3.7, 5.8, 7.2], "optB88-vdW": [1.02, 1.02, 5.5, 7.2, 8.5], "RPBE": [0.44, 0.44, 11.6, 12.3, 12.8], "log10_prefactor": 16.2}], "H2*": [{"step": "H2* → H2(g)", "values": "as above"}, {"step": "H2* → 2 H*", "values": "as above"}], "CH3CH(CH3)O*": [{"step": "CH3CH(CH3)O* → CH3CHCH3* + O*", "rev-vdW-DF2": [-0.91, 1.04, 3.0, 4.7, 6.0], "r²SCAN+rVV10": [-1.08, 0.93, 4.1, 5.6, 6.7], "optB88-vdW": [-0.9, 1.03, 3.0, 4.8, 6.0], "RPBE": [-0.53, 1.34, -0.2, 2.1, 3.7], "bonds_at_the_saddle": "C–O 2.18 Å", "log10_prefactor": 13.9}, {"step": "CH3CH(CH3)O* → CH3C(CH3)O* + H*", "values": "as above"}, {"step": "CH3CH(CH3)O* → CH3CH(CH2)O* + H*", "rev-vdW-DF2": [0.16, 1.33, -0.4, 1.7, 3.2], "r²SCAN+rVV10": [0.14, 1.4, -1.2, 1.1, 2.7], "optB88-vdW": [0.26, 1.37, -0.8, 1.4, 2.9], "RPBE": [0.55, 1.69, -4.2, -1.4, 0.5], "bonds_at_the_saddle": "C–H 1.72 Å", "log10_prefactor": 13.4}]}, "the_precursor_alone": {"about": "One dose and purge of the precursor on the clean face at 400 °C, in rev-vdW-DF2's simulation.", "gases_given_off_less_taken_up_per_nm2": {"H2(g)": 16, "CH3C(CH3)O(g)": 4.0, "Ti(CH3CH(CH3)O)4(g)": -2.1, "CH3CHCH2(g)": 0.49, "C2H2(g)": 0.045}, "left_on_each_nm2": {"C2*": 5.7, "O*": 4.3, "Si*": 2.9}, "one_of_its_routes": "TiSi2(s) + Ti(CH3CH(CH3)O)4(g) → 2 TiSi(s) + 2 CH3C(CH3)O(g) + 8 H2(g) + 3 C2* + 2 O*", "steps": [{"step": "Ti(CH3CH(CH3)O)4(g) → Ti(CH3CH(CH3)O)4*", "values": "as above"}, {"step": "Ti(CH3CH(CH3)O)4* → Ti(CH3CH(CH3)O)3* + CH3CH(CH3)O*", "values": "as above"}, {"step": "Ti(CH3CH(CH3)O)3* → Ti(CH3CH(CH3)O)2* + CH3CH(CH3)O*", "values": "as above"}, {"step": "Ti(CH3CH(CH3)O)2* → Ti(CH3CH(CH2)O)(CH3CH(CH3)O)* + H*", "rev-vdW-DF2": [0.29, 0.83, 4.9, 6.1, 7.0], "r²SCAN+rVV10": [0.32, 0.86, 4.5, 5.9, 6.8], "optB88-vdW": [0.33, 0.9, 4.1, 5.5, 6.5], "RPBE": [0.54, 0.93, 3.8, 5.3, 6.3], "bonds_at_the_saddle": "C–H 1.63 Å", "log10_prefactor": 13.4}, {"step": "Ti(CH3CH(CH2)O)(CH3CH(CH3)O)* → Ti(CH3CH(CH3)O)* + CH3CH(CH2)O*", "rev-vdW-DF2": [0.86, 1.61, -4.2, -1.2, 0.9], "r²SCAN+rVV10": [0.93, 1.76, -5.8, -2.5, -0.2], "optB88-vdW": [0.93, 1.58, -3.9, -1.0, 1.1], "RPBE": [0.84, 1.64, -4.6, -1.5, 0.6], "bonds_at_the_saddle": "Ti–O 3.86 Å", "log10_prefactor": 12.9}, {"step": "Ti(CH3CH(CH3)O)* → Ti(CH3CH(CH2)O)* + H*", "values": "as above"}, {"step": "Ti(CH3CH(CH2)O)* → Ti* + CH3CH(CH2)O*", "values": "as above"}, {"step": "CH3CH(CH2)O* → CH3CH(CH)O* + H*", "times": "2", "values": "as above"}, {"step": "CH3CH(CH3)O* → CH3C(CH3)O* + H*", "times": "2", "values": "as above"}, {"step": "CH3CH(CH)O* → CH3CHCH* + O*", "times": "2", "values": "as above"}, {"step": "CH3C(CH3)O* → CH3C(CH3)O(g)", "times": "2", "values": "as above"}, {"step": "CH3CHCH* → CH2CHCH* + H*", "times": "2", "values": "as above"}, {"step": "CH2CHCH* → CHCHCH* + H*", "times": "2", "values": "as above"}, {"step": "CHCHCH* → C2H2* + CH*", "times": "2", "values": "as above"}, {"step": "2 CH* → C2H2*", "rev-vdW-DF2": [0.04, 1.18, 0.7, 2.9, 4.4], "r²SCAN+rVV10": [0.25, 1.38, -1.4, 1.1, 2.9], "optB88-vdW": [0.15, 1.29, -0.4, 2.0, 3.6], "RPBE": [-0.13, 1.12, 1.4, 3.4, 4.9], "bonds_at_the_saddle": "C–C 2.20 Å", "log10_prefactor": 13.3}, {"step": "C2H2* → CHC* + H*", "times": "3", "values": "as above"}, {"step": "CHC* → C2* + H*", "times": "3", "values": "as above"}, {"step": "2 H* → H2*", "times": "8", "values": "as above"}, {"step": "H2* → H2(g)", "times": "8", "values": "as above"}, {"step": "Ti* → Ti(s)", "values": "as above"}, {"step": "TiSi2(s) → TiSi(s) + Si*", "times": "2", "reaction_energy_eV": {"rev-vdW-DF2": -0.51, "r²SCAN+rVV10": -0.6, "optB88-vdW": -0.61, "RPBE": -0.53}}, {"step": "1/2 Ti(s) + Si* → 1/2 TiSi2(s)", "times": "2", "values": "as above"}]}, "by_thermodynamics": {"about": "Each reactant's most favourable overall reaction by itself or with the film, whatever its rate, among the calculated solids and this network's gases, by rev-vdW-DF2's free energy at 300 °C.", "Ti(CH3CH(CH3)O)4": {"reaction": "13/3 TiSi2(s) + Ti(CH3CH(CH3)O)4(g) → 2 SiO2(s) + 20/3 SiC(s) + 16/3 TiC(s) + 14 H2(g)", "electronic energy, and free energy at 200, 300 and 400 °C with each gas at 1 bar, in eV": {"rev-vdW-DF2": [-6.44, -15.76, -17.06, -18.38], "r²SCAN+rVV10": [-7.43, -16.75, -18.05, -19.36], "optB88-vdW": [-8.14, -17.47, -18.76, -20.08], "RPBE": [-1.7, -11.02, -12.32, -13.64]}, "agreement": "The functionals agree on the sign at 300 °C, where they differ by up to 6.44 eV, or 39% of its mean size."}, "SiH4": {"reaction": "SiH4(g) → Si(s) + 2 H2(g)", "electronic energy, and free energy at 200, 300 and 400 °C with each gas at 1 bar, in eV": {"rev-vdW-DF2": [-0.24, -0.74, -0.84, -0.94], "r²SCAN+rVV10": [-0.18, -0.69, -0.78, -0.88], "optB88-vdW": [-0.2, -0.7, -0.8, -0.9], "RPBE": [0.0, -0.51, -0.6, -0.7]}, "agreement": "The functionals agree on the sign at 300 °C, where they differ by up to 0.24 eV, or 32% of its mean size."}, "H2": "none"}, "decomposition_in_the_gas": {"method": "Single points in Gaussian bases in our DFT code, on PBE0-D3(BJ) structures, for the single steps that a search with the learned potential OrbMol-v2 found likeliest. Saddles have transition-state theory's rates, and bonds that break without one a ceiling, from rejoining at every collision. The rates are for 10 Pa of the vapour in 100 Pa of N2, and are forward ones alone, so less is lost where the products rejoin. Surfaces, chains and routes of several steps aren't counted, and can be far faster. Against 5 measured rates of silanes' and aluminium alkyls' eliminations at high pressure, the rates were off by a mean factor of 18.1 in ωB97M-V, 19.8 in PBE0-D3(BJ) and 86.0 in r²SCAN-D4. As free-energy barriers, in ωB97M-V, 8 differences between them of over 0.2 eV (0.68 on average) were 29% off, and 100% had the right sign. So ωB97M-V missed our pass mark (tenfold, with differences under 50% off and 85% right in sign). No transition metal's rate was checked, nor the slowing at low pressure. These rates aren't in the simulation.", "Ti(CH3CH(CH3)O)4": {"fastest_at_400_°C": "Ti(CH3CH(CH3)O)4 → TiH(CH3CH(CH3)O)3 + CH3C(CH3)O", "log10 of the calculated channels' forward rate per second at 200, 300 and 400 °C": {"ωB97M-V": [-7.2, -3.5, -0.9], "PBE0-D3(BJ)": [-8.4, -4.5, -1.8], "r²SCAN-D4": [-7.6, -3.8, -1.2], "ωB97M(2)": [-7.8, -4.0, -1.3]}}, "SiH4": {"fastest_at_400_°C": "SiH4 → SiH2 + H2", "doubts": ["This molecule is one of the check's. At 837 °C and high pressure, ωB97M-V's rate for single molecules is 7.4 times too slow."], "log10 of the calculated channels' forward rate per second at 200, 300 and 400 °C": {"ωB97M-V": [-13.9, -9.4, -6.3], "PBE0-D3(BJ)": [-14.8, -10.2, -6.9], "r²SCAN-D4": [-15.2, -10.5, -7.2], "ωB97M(2)": [-14.9, -10.2, -7.0], "CCSD(T)": [-14.4, -9.8, -6.7]}}, "H2": {"fastest_at_400_°C": "H2 → 2 H", "log10 of a ceiling on the calculated channels' forward rate per second at 200, 300 and 400 °C": {"ωB97M-V": [-39.8, -31.6, -25.8], "PBE0-D3(BJ)": [-38.0, -30.1, -24.5], "r²SCAN-D4": [-39.4, -31.3, -25.6], "ωB97M(2)": [-39.8, -31.6, -25.8], "CCSD(T)": [-40.2, -31.9, -26.1]}}}}, "simulated_growth": {"about": "Simulated every 25 °C. Growth is the metal's atoms a nm² in the last cycle, and counts from 0.15. It's unlimited, as in chemical vapour deposition, if it's over 30 or if a dose of the precursor by itself still deposits over a quarter as much after 200 to 1,900 s of it, on the shared steps, which lack any traps or routes that this cycle's add. That deposit may then still be changing, by tenfold or more. What one reactant deposits otherwise is named at about that share, and etching is a net loss of the metal. Such rates assume an endless supply of gas. Self-limited growth needn't be saturated, since the cycle may clear the residues that stop a reactant by itself. A window is where growth is self-limited, the metal's share of the deposit is within 9 at.% of the film's, the precursor doesn't go on depositing with its residues, and no foreign solid is named. One is named only if it's favoured at the end of every dose (in unlimited growth, of the precursor's), among the elements and the incomplete set of compounds, nearly all binary, that were calculated. The face also has to hold over one atom a nm² of each of its foreign elements, even if only in whole ligands, so a solid may be favoured within a window too. Of several, the one that gains most for each of its atoms is named, though another may be more stable. All four functionals put every checked deposition from a halide, a carbonyl or RuO4 too far uphill, by about half of its enthalpy's mean size, so a lack of growth, or etching, may be false even where they agree.", "doubt": "Any metal from the precursor by itself grows at this compound face's rates, though it would soon cover the face, so such growth may be false. The precursor's carbon has no sink in the model's main runs, so any that stays shuts the face, and limits the growth by assumption. A lack of deposition by the precursor alone, or a window's upper end, is therefore no sign that it's stable. In the other limit, if its carbon can also become graphite with no barrier, which may be too easy, the precursor alone first goes on depositing at 300 °C in rev-vdW-DF2. Only bare C atoms and chains become graphite, so any other fragments can jam the face, and delay that by over 100 K. Near or below the simulated amounts of O* and Si*, DFT's layers rebuild the face or react, so their saturation is unsure, and a real face may go on reacting.", "rev-vdW-DF2": {"°C": [100, 150, 200, 250, 300, 350, 400], "Ti in a cycle": [0, 0, 0, 0.087, 0, 0, 0], "Si in a cycle": [0, 0, 0, 0.17, 0, 0, 0], "Ti from the precursor alone, with no sink for its carbon": [0, 0, 0, 0.013, 0, 0, 0], "Ti from the precursor alone, if its residues can form solids, and its carbon graphite, with no barrier": [0, 0, 0, 0.02, 0.19, 0.025, 12], "still_changing_in_the_last_cycle": "250 to 275 °C", "earlier_cycles_that_did_grow_where_the_last_doesn't,_if_ten_or_more": {"250 °C": 42, "275 °C": 39, "300 °C": 19, "325 °C": 11}, "C left in broken ligands by its first dose": [4.1, 4.2, 0.45, 4.7, 11, 11], "at_400_°C_where_the_cycles_give_no_growth": {"left_on_each_nm2": {"O*": 16, "Si*": 16}, "most_limiting_step": "OH* + H* → H2O*, in the dose and purge of H2. Its barrier on the bare face is 1.12 eV. Made ten times faster both ways, it raises the growth a few cycles later from 0.0023 to 0.019, the most of 43 tried that pile up no residue. Over the last 20 of 200 more cycles the mean growth is 0.021 with that haste, and 0.0022 without."}}, "r²SCAN+rVV10": {"°C": [100, 150, 200, 250, 300, 350, 400], "Ti in a cycle": [0, 0, 0, 0.017, 0.055, 0, 0], "Si in a cycle": [0, 0, 0, 0.034, 0.11, 0, 0], "Ti from the precursor alone, with no sink for its carbon": [0, 0, 0, 0, 0.016, 0, 0], "Ti from the precursor alone, if its residues can form solids, and its carbon graphite, with no barrier": [0, 0, 0, 0, 0.026, 0.14, 0.03], "still_changing_in_the_last_cycle": "275 to 325 °C", "earlier_cycles_that_did_grow_where_the_last_doesn't,_if_ten_or_more": {"300 °C": 47, "325 °C": 29, "350 °C": 16}, "C left in broken ligands by its first dose": [4.2, 4.1, 3.5, 1.5, 5.8, 7.4, 11], "at_400_°C_where_the_cycles_give_no_growth": {"left_on_each_nm2": {"O*": 16, "Si*": 16}, "most_limiting_step": "OH* + H* → H2O*, in the dose and purge of H2. Its barrier on the bare face is 1.11 eV. Made ten times faster both ways, it raises the growth a few cycles later from 0.0015 to 0.0052, the most of 42 tried that pile up no residue. Over the last 20 of 200 more cycles the mean growth is 0.0053 with that haste, and 0.0015 without."}}, "optB88-vdW": {"°C": [100, 150, 200, 250, 300, 350, 400], "Ti in a cycle": [0, 0, 0, 0.067, 0, 0, 0], "Si in a cycle": [0, 0, 0.0061, 0.13, 0, 0, 0], "Ti from the precursor alone, with no sink for its carbon": [0, 0, 0, 0.02, 0, 0, 0], "Ti from the precursor alone, if its residues can form solids, and its carbon graphite, with no barrier": [0, 0, 0, 0.035, 0.65, 3.4, 21], "still_changing_in_the_last_cycle": "225 to 275 °C", "earlier_cycles_that_did_grow_where_the_last_doesn't,_if_ten_or_more": {"250 °C": 52, "275 °C": 29, "300 °C": 15}, "C left in broken ligands by its first dose": [4.2, 4.2, 0.44, 4.6, 9.1, 11, 12], "at_400_°C_where_the_cycles_give_no_growth": {"left_on_each_nm2": {"O*": 16, "Si*": 16}, "most_limiting_step": "OH* + H* → H2O*, in the dose and purge of H2. Its barrier on the bare face is 1.16 eV. Made ten times faster both ways, it raises the growth a few cycles later from 9.8e-05 to 0.00056, the most of 35 tried that pile up no residue. Over the last 20 of 200 more cycles the mean growth is 0.0009 with that haste, and 9.8e-05 without."}}, "RPBE": {"°C": [100, 150, 200, 250, 300, 350, 400], "Ti in a cycle": [0, 0, 0.084, 0.16, 0, 0, 0], "Si in a cycle": [0, 0, 0.17, 0.32, 0, 0, 0], "Ti from the precursor alone, with no sink for its carbon": [0, 0, 0.017, 0, 0, 0, 0], "the same if its residues can form solids": [0, 0, 0.017, 0.0052, 0.45, 3.7], "Ti from the precursor alone, if its residues can form solids, and its carbon graphite, with no barrier": [0, 0, 0.017, 0.46, 2.9, 13, 45], "still_changing_in_the_last_cycle": "225 to 300 °C", "earlier_cycles_that_did_grow_where_the_last_doesn't,_if_ten_or_more": {"275 °C": 59, "300 °C": 37, "325 °C": 19}, "C left in broken ligands by its first dose": [0, 0, 0.019, 0.037, 0.13, 1.0, 1.6], "at_200_°C_where_the_cycles_give_no_growth": {"left_on_each_nm2": {"Si*": 14, "Ti(CH3CH(CH3)O)3*": 1.2, "O*": 0.15}, "most_limiting_step": "Ti(CH3CH(CH3)O)3* → Ti(CH3CH(CH3)O)2* + CH3CH(CH3)O*, in the dose and purge of SiH4. Its barrier on the bare face is 1.44 eV. Made ten times faster both ways, it raises the growth a few cycles later from 0.083 to 0.62, the most of 14 tried that pile up no residue. Over the last 20 of 200 more cycles the mean growth is 0.26 with that haste, and 0.076 without."}}, "rev-vdW-DF2, if every adsorbate crowds every other": {"50 to 75 °C": "no growth of TiSi2, with solid SiO2 favoured", "100 to 250 °C": "no growth of TiSi2, with solid SiC favoured", "275 to 600 °C": "no growth of TiSi2, with solid SiO2 favoured", "625 to 650 °C": "no growth of TiSi2"}}, "one_simulated_cycle": {"about": "Cycle 75 of rev-vdW-DF2's simulation at 500 °C, on each nm². Only the largest amounts are given.", "doses": [{"dose": "Ti(CH3CH(CH3)O)4", "gases_given_off_less_taken_up": {"H2(g)": 3.2, "CH3C(CH3)O(g)": 1.0, "Ti(CH3CH(CH3)O)4(g)": -0.45, "CO(g)": 0.19, "CH3CHCH2(g)": 0.018, "C2H2(g)": 0.017}, "left_after_its_purge": {"Si*": 15, "O*": 14, "C2*": 1.0}, "change_in_solids": {"TiSi2(s)": 0.45}}, {"dose": "SiH4", "gases_given_off_less_taken_up": {"H2(g)": 1.8, "SiH4(g)": -0.91, "CO(g)": 0.4}, "left_after_its_purge": {"Si*": 16, "O*": 13, "C2*": 0.83}, "change_in_solids": {}}, {"dose": "H2", "gases_given_off_less_taken_up": {"H2(g)": -1.4, "C2H2(g)": 0.61, "CH4(g)": 0.3, "H2O(g)": 0.12, "CO(g)": 0.073, "C2H4(g)": 0.017, "CH3CCH(g)": 0.0092}, "left_after_its_purge": {"Si*": 16, "O*": 13}, "change_in_solids": {}}]}, "simulated_window_up_to_400_°C": {"rev-vdW-DF2": "none", "r²SCAN+rVV10": "none", "optB88-vdW": "none", "RPBE": "none", "agreement": "No functional has one.", "rev-vdW-DF2, if every adsorbate crowds every other": "none", "self-limited growth, without the window's other conditions": {"rev-vdW-DF2": "none", "r²SCAN+rVV10": "none", "optB88-vdW": "none", "RPBE": "225 to 250 °C"}}}